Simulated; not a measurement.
{"formula": "Mn2HfSe6", "space_group": "C2/m", "property": "lattice thermal conductivity", "of": {"temperature_K": 300}, "method": {"name": "the phonons' Boltzmann equation with three-phonon, four-phonon and isotope scattering but none by spins, and wave-like tunnelling between branches, on forces from r²SCAN+rVV10", "program": "The DFT code, phono3py 4.13 and FourPhonon 1.3, with our own scripts for the force constants", "known_error": "In our test of r²SCAN+rVV10 near 300 K on 14 crystals of layers or chains, and none of molecules, it was typically a factor of 1.4 from the measured value, and mostly too high. None of those was a metal or a magnet, or held hydrogen."}, "notes": ["The crystal is taken as perfectly ordered, and any mixing of its elements on one kind of site, as in a solid solution, would usually lower the conductivity, and greatly if their masses differ widely.", "The conductivity is a mean over directions, for the perfect lattice as it is at 0 K, whether or not that survives to this temperature.", "The force constants were fitted to the forces in 78 randomly displaced supercells, without the long-range forces of Born charges, for which the crystal's gap in r²SCAN+rVV10 is too narrow.", "Across weak bonds the value is the least sure: in three layered crystals, other random supercells moved it by 11 to 24%, and the ratio of the best direction to the worst by up to 37%.", "The forces are those of the antiferromagnetic state that was calculated, at 0 K. Heat that the spins carry is left out, and so is their scattering of phonons. That scattering would lower the lattice's part, above all where the spins are disordered. In our test at 300 K, MnF₂, MnO and MnTe, and NiO and Fe₂O₃ with a U, came out at 0.7 to 1.4 times their measured conductivities, but Cr₂O₃ at 3.4 times.", "The strongest bonds set the cubic forces' share, which says little of a loosely held atom.", "The carriers' medians are weighted by the heat that each mode carries, and that of the free path needn't be the product of the other two. These medians follow whichever modes still carry the heat, so more scattering can raise them.", "The carriers' speed along a direction is only its part that way, and the figures that name no direction are of the mean.", "Branches are counted from the lowest at each wavevector.", "The phonons' mesh has 1,050 wavevectors, and a listed mode's share of the heat is that of all its equivalent wavevectors together. The modes nearest Γ also stand for the longer waves that the mesh misses, so their shares, and those of the lowest frequencies, depend on the mesh.", "Tunnelling between branches is in the conductivity, and is left out of the shares of the heat and of the medians.", "The grains' walls are taken to scatter every phonon. The values by axis within one grain include tunnelling.", "An element's sites are numbered in the order in which the structure lists them.", "The heat capacity and the diffusivity too are the vibrations' alone.", "Wavevectors q are in the reciprocal axes of the conventional cell.", "The values leave out spin–orbit coupling.", "The remaining notes are on the crystal's structure and ground state.", "r²SCAN+rVV10 can choose the wrong magnetic order, or give one to a crystal that really has none."], "caution": "The crystal's structure or ground state is in some doubt; see the notes after the results.", "structure": {"cell": {"a": 13.764, "b": 3.631, "c": 8.472, "beta": 106.5}, "sites": [["Mn", "4i", 0.332, 0, 0.6701], ["Hf", "2a", 0, 0, 0], ["Se", "4i", 0.1503, 0, 0.521], ["Se", "4i", 0.1987, 0, 0.1457], ["Se", "4i", 0.478, 0, 0.2144]], "relaxed_in": "r²SCAN+rVV10", "starting_structure": "a calculated one from the Alexandria database"}, "values": {"conductivity_W_per_m_K": 6.8, "conductivity_by_axis_W_per_m_K": {"a": 2.5, "b": 12, "c": 4.1}, "principal_conductivities_W_per_m_K": [1.4, 6.7, 12], "isotopically_pure_conductivity_W_per_m_K": 6.9, "conductivity_in_100_nm_grains_W_per_m_K": 4.0, "conductivity_by_axis_within_one_100_nm_grain_W_per_m_K": {"a": 1.2, "b": 8.1, "c": 2.0}, "frequency_below_which_heat_is_carried_in_100_nm_grains_cm-1": {"50%": 53, "90%": 117}, "percent_of_heat_by_the_lowest_three_branches_in_100_nm_grains": 56, "lattice_thermal_diffusivity_mm2_per_s": 3.9, "isochoric_heat_capacity_MJ_per_m3_K": 1.74, "heat_carriers": {"median_free_path_nm": 62, "median_speed_km_per_s": 1.9, "median_lifetime_ps": 29, "percent_of_heat_capacity_that_carries_half_the_heat": 1.7}, "heat_carriers_along_the_best_direction": {"median_speed_km_per_s": 1.7, "median_lifetime_ps": 18, "percent_of_heat_capacity_that_carries_half_the_heat": 2.0}, "heat_carriers_along_the_worst_direction": {"median_speed_km_per_s": 1.2, "median_lifetime_ps": 64, "percent_of_heat_capacity_that_carries_half_the_heat": 0.16}, "frequency_below_which_heat_is_carried_cm-1": {"50%": 41, "90%": 98}, "percent_of_heat_by_frequency_cm-1": {"0 to 20": 14, "20 to 40": 35, "40 to 60": 22, "60 to 80": 12, "80 to 100": 8, "100 to 120": 4, "120 to 140": 2, "over 140": 4}, "percent_of_heat_by_branch": {"1": 19, "2": 20, "3": 29, "4": 11, "5": 7, "6": 3, "7 to 27": 10}, "modes_that_carry_the_most_heat": [{"branch": 3, "at": "q = (0, 0, 1/7)", "equivalent_wavevectors": 2, "frequency_cm-1": 21, "speed_km_per_s": 3.9, "lifetime_ps": 130, "percent_of_heat": 2.3}, {"branch": 3, "at": "q = (1/5, 1/15, 0)", "equivalent_wavevectors": 4, "frequency_cm-1": 30, "speed_km_per_s": 4.0, "lifetime_ps": 61, "percent_of_heat": 2.0}, {"branch": 3, "at": "q = (1/5, 0, 0)", "equivalent_wavevectors": 2, "frequency_cm-1": 16, "speed_km_per_s": 3.8, "lifetime_ps": 110, "percent_of_heat": 1.5}, {"branch": 3, "at": "q = (0, 1/15, 0)", "equivalent_wavevectors": 2, "frequency_cm-1": 27, "speed_km_per_s": 4.3, "lifetime_ps": 60, "percent_of_heat": 1.4}, {"branch": 3, "at": "q = (1/5, 1/15, −1/7)", "equivalent_wavevectors": 4, "frequency_cm-1": 30, "speed_km_per_s": 3.9, "lifetime_ps": 48, "percent_of_heat": 1.4}, {"branch": 3, "at": "q = (0, 1/15, 1/7)", "equivalent_wavevectors": 4, "frequency_cm-1": 34, "speed_km_per_s": 3.9, "lifetime_ps": 44, "percent_of_heat": 1.3}, {"branch": 2, "at": "q = (1/5, 0, 0)", "equivalent_wavevectors": 2, "frequency_cm-1": 9, "speed_km_per_s": 2.2, "lifetime_ps": 290, "percent_of_heat": 1.3}, {"branch": 1, "at": "q = (1/5, 0, −1/7)", "equivalent_wavevectors": 2, "frequency_cm-1": 8, "speed_km_per_s": 2.1, "lifetime_ps": 260, "percent_of_heat": 1.3}], "heat_capacity_weighted_anharmonic_linewidth_percent_of_frequency": 0.99, "cubic_forces_at_classical_thermal_displacements_percent_of_harmonic": 18, "four_phonon_percent_of_heat_carrying_phonons_scattering": 6, "tunnelling_percent_of_conductivity": 1}, "ground_state": {"method": "r²SCAN+rVV10", "program": "dft", "energy_above_hull_meV_per_atom": 26, "magnetic_order": "antiferromagnetic"}, "notes_on_the_results": {"notes": ["The direction of the lowest principal value lies 27° from a.", "The conductivity would be 8% higher without four-phonon scattering, and 6% lower in the relaxation-time approximation.", "Our own correction for the longest sound waves, which phono3py's mesh samples poorly, gives 9% of the conductivity.", "By the fitted force constants, the lowest optical mode at Γ is 58 cm⁻¹, with 54% of its kinetic energy on Se (22% on Se1 and 17% on Se3), 35% on Hf and 11% on Mn; and the lowest mode of the waves that double the cell, at q = (1, 0, 1/2), is 20 cm⁻¹, with 60% of its kinetic energy on Se (22% on Se3 and 21% on Se1), 25% on Hf and 15% on Mn. Under 40 cm⁻¹ the fit can be off by tens of cm⁻¹, and can hide a weak instability. A mode can be low because its atoms are heavy, so these shares needn't show which atom is held most loosely.", "A separate calculation of its harmonic spectrum, by frozen waves, found no imaginary mode at its own wavevectors.", "The remaining notes are on the crystal's structure and ground state.", "The ground state's band edges weren't searched for again with spin–orbit coupling, so its gap with that may be too wide.", "Calculated moments can open a gap as narrow as this crystal's in one that is really a metal, as r²SCAN's do in TaSe₂, though a real gap may also be wider."]}, "run_times": {"this_property": ["Drawing of randomly displaced supercells: 2 s on 4 vCPUs (AMD EPYC).", "r²SCAN+rVV10 single point, 82 runs (spin-polarised): from 71 s (54 atoms, 24 k-points) to 4.5 min (72 atoms, 28 k-points) on 16 vCPUs, summing to 3.0 h.", "phono3py and FourPhonon, phonon Boltzmann transport with three-phonon scattering and randomly sampled four-phonon processes, after a fit of force constants to given forces (9 atoms, 1,050 three-phonon q-points): 7.7 min on 16 vCPUs (AMD EPYC).", "Together these used 51 vCPU-hours."]}}